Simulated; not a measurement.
{"formula": "Tl2SeO3", "space_group": "C2/m", "property": "electric field gradients and quadrupole couplings", "method": {"name": "r²SCAN+rVV10", "program": "dft", "known_error": "In our tests on 74 crystals, 83 quadrupole couplings of various elements lay typically 10% from the measured ones, and within 25% four times in five, though small ones can be far off."}, "notes": ["The gradients are for atoms at rest. Vzz is the tensor's principal value of largest size. A coupling is the size of eQVzz/h, for the isotope's tabulated quadrupole moment Q (Stone, IAEA, INDC(NDS)-0833, 2021). A site's number counts its element's sites in the structure's order.", "Spin–orbit coupling is left out, which can move the gradients at and beside Tl. In our tests it moved some heavy elements' by next to nothing, and Bi's in Bi₂Se₃ by over half.", "We haven't compared a gradient at Tl1 and Tl2 with measurement, so the known error doesn't cover it.", "The remaining notes are on the crystal's structure and ground state.", "The gap in r²SCAN+rVV10 is typically 20 to 30% too narrow, by our tests.", "With spin–orbit coupling a gap in r²SCAN+rVV10 is usually too narrow, so it needn't be nearer the real one than the gap without."], "caution": "Some of these results are doubtful; see the notes after them.", "values": {"sites": {"Tl1": {"Vzz_1e21_V_per_m2": 12.6, "asymmetry": 0.88}, "Tl2": {"Vzz_1e21_V_per_m2": -8.52, "asymmetry": 0.55}, "Se": {"Vzz_1e21_V_per_m2": -33.8, "asymmetry": 0.08}, "O1": {"Vzz_1e21_V_per_m2": 13.8, "asymmetry": 0.0, "Vzz_axis": "towards a neighbouring Se", "isotope": "17O", "quadrupole_coupling_size_MHz": 8.57, "highest_NQR_line_MHz": 2.57}, "O2": {"Vzz_1e21_V_per_m2": 13.0, "asymmetry": 0.05, "Vzz_axis": "towards a neighbouring Se", "isotope": "17O", "quadrupole_coupling_size_MHz": 8.02, "highest_NQR_line_MHz": 2.4}}}, "structure": {"cell": {"a": 12.02, "b": 5.84, "c": 7.246, "beta": 107.17}, "sites": [["Tl", "4i", 0.0236, 0, 0.2321], ["Tl", "4i", 0.3561, 0, 0.1821], ["Se", "4i", 0.294, 0, 0.6746], ["O", "4i", 0.1484, 0, 0.5704], ["O", "8j", 0.1855, 0.2749, 0.1675]], "relaxed_in": "r²SCAN+rVV10", "starting_structure": "a calculated one from the Alexandria database"}, "ground_state": {"method": "r²SCAN+rVV10", "program": "dft", "energy_above_hull_meV_per_atom": 14, "magnetic_order": "none"}, "notes_on_the_results": {"notes": ["By Löwdin's projections, O1's p orbital along the axis of Vzz holds 1.38 electrons, and the two across it 1.78 each on average; O2's p orbital along the axis of Vzz holds 1.39 electrons, and the two across it 1.76 each on average. These counts move charge from anions to cations, so they compare only between sites with like neighbours, and to about 0.03 electron. In our tests such counts followed large changes of a gradient, but not always those of about 10%.", "Where the asymmetry is near 1, Vzz's sign and axis say little.", "The remaining notes are on the crystal's structure and ground state.", "The crystal's relaxation began in space group P-1 with 12 atoms in the primitive cell, and ended within 0.03 Å of the higher symmetry of space group C2/m.", "The crystal lies 14 meV per atom above another structure of this formula, one from OQMD in space group P2_1/c."]}, "run_times": {"this_property": ["r²SCAN+rVV10 single point with electric field gradients (12 atoms, 180 k-points): 10 s on 16 vCPUs (Intel Xeon).", "r²SCAN+rVV10 single point (12 atoms, 180 k-points): 10 s on 16 vCPUs (AMD EPYC).", "Together these used 5.3 vCPU-minutes."]}}